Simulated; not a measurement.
{"formula": "BaYAgTe2Se", "space_group": "C2/m", "property": "orbital make-up of the electronic states", "method": {"name": "r²SCAN+rVV10, with Löwdin's projections of the states", "program": "our DFT code", "known_error": "In our tests on 61 crystals, our DFT code and VASP agreed within 0.05 eV on a centre and 1 point on a share nine times in ten, but another choice of orbitals often changes a share by 10 to 60% of itself, and typically moves a centre by 0.1 eV, or by 0.3 for an early metal's d and 0.7 for a metal's p."}, "notes": ["Our DFT code projects the states on free atoms' orbitals, made orthogonal by Löwdin's method, and our own script averages over energy, so counts and shares are approximate.", "A shell's centre is the mean energy of the middle 80% of its filled states, over all its element's atoms, and its marks are the means around their 10% and 90% points. Its count includes its share of the bonds, so a formally empty shell has one too.", "Energies are from the valence-band top, and states are counted down to −12 eV, or −17 for Ba 5p, Y 4d, Te 5s, Te 5p and Se 4p. A shell may have gaps between its marks, so its centre is a mean and needn't be a level. Weight in a distant band can pull a mark far out, and the centre too.", "The shares of the highest filled and the lowest empty state are means over any states that are degenerate with them. Those within 0.3 eV can differ, since a flatter band nearby can outweigh that state.", "The rest of the states lies in shells that aren't named, such as most elements' outer s, or in no orbital, as between the atoms. Most metals' empty p shells aren't projected on, so their neighbours' counts and shares take in part of that weight.", "The empty d shell of Ba is projected on for the shares, and not for the counts.", "The d shells of Ba and Y are wide enough to take in part of the neighbours' states, so their weight in the filled states can be too high.", "These states are calculated without spin–orbit coupling, which would split Ba 5p, Se 4p and Te 5p.", "The remaining notes are on the crystal's structure and ground state.", "r²SCAN+rVV10 puts Cu's and Ag's filled d levels too high, so such a compound's gap is typically 0.6 to 1.1 eV too narrow, and can close.", "With spin–orbit coupling a gap in r²SCAN+rVV10 is usually too narrow, so it needn't be nearer the real one than the gap without."], "values": {"filled_shells": {"Ag 4d": {"electrons_per_atom": 9.8, "centre_eV": -4.4, "lower_mark_eV": -4.8, "upper_mark_eV": -2.4}, "Ba 5p": {"electrons_per_atom": 6.0, "centre_eV": -13.52, "lower_mark_eV": -13.9, "upper_mark_eV": -12.7}, "Y 4d": {"electrons_per_atom": 1.9, "centre_eV": null, "lower_mark_eV": null, "upper_mark_eV": -1.2}, "Te 5s": {"electrons_per_atom": 1.8, "centre_eV": -10.78, "lower_mark_eV": -11.3, "upper_mark_eV": -8.8}, "Te 5p": {"electrons_per_atom": 4.9, "centre_eV": -2.23, "lower_mark_eV": -4.4, "upper_mark_eV": -0.8}, "Se 4p": {"electrons_per_atom": 5.0, "centre_eV": -2.78, "lower_mark_eV": -4.5, "upper_mark_eV": -1.4}}, "shares_within_0.3_eV_of_the_valence_band_top_percent": {"Te 5p": 74, "Ag 4d": 10, "Se 4p": 7, "Ba 5d": 5, "Y 4d": 3, "the rest": 2}, "shares_within_0.3_eV_of_the_conduction_band_bottom_percent": {"Y 4d": 52, "Ba 5d": 35, "Te 5p": 3, "Se 4p": 2, "Ag 4d": 1, "the rest": 7}, "shares_of_the_highest_filled_state_percent": {"Te 5p": 79, "Ag 4d": 9, "Se 4p": 6, "Ba 5d": 4, "the rest": 1}, "shares_of_the_lowest_empty_state_percent": {"Y 4d": 51, "Ba 5d": 37, "Ag 4d": 2, "Te 5p": 2, "Se 4p": 1, "the rest": 7}}, "structure": {"cell": {"a": 14.699, "b": 4.381, "c": 11.393, "beta": 94.04}, "sites": [["Ag", "4i", 0.4698, 0, 0.2499], ["Ba", "4i", 0.2372, 0, 0.7884], ["Y", "2a", 0, 0, 0], ["Y", "2c", 0, 0, 0.5], ["Te", "4i", 0.0862, 0, 0.2557], ["Te", "4i", 0.3571, 0, 0.4322], ["Se", "4i", 0.3723, 0, 0.0425]], "relaxed_in": "r²SCAN+rVV10", "starting_structure": "a calculated one from the Open Quantum Materials Database"}, "ground_state": {"method": "r²SCAN+rVV10", "program": "our DFT code", "energy_above_hull_meV_per_atom": 30, "magnetic_order": "none"}, "notes_on_the_results": {"notes": ["Part of Y 4d lies far down, among the s bands, which pull its lower mark down to −9.5 eV, and can pull its centre too, which comes out at −3.05 eV, so neither is given as a value.", "The highest energy at which Ba 5p holds most of the states is −13.33 eV, and the next band begins 0.50 eV above that."]}, "run_times": {"this_property": ["Our DFT code, r²SCAN+rVV10 single point with density of states, 2 runs (12 atoms, 108 k-points, 845-point k-mesh for the density of states): 60 to 68 s each on 16 vCPUs (AMD EPYC).", "Of these, the runs added for the analysis of the shells (methods run: r²SCAN+rVV10) used 18 vCPU-minutes.", "Of these, the runs added for the analysis of the band edges (methods run: r²SCAN+rVV10) used 16 vCPU-minutes.", "A calculation may also rest on runs that weren't added for it."]}}